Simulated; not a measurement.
{"formula": "ZnMn2O4", "space_group": "I4_1/amd", "property": "the optical frequencies, with the atoms that move in each", "method": {"name": "lattice dynamics at Γ, starting from the crystal as relaxed in rVV10", "program": "VASP 6.6.1", "run_in": "rVV10", "as_run": ["VASP calculated the vibrations at Γ from displacements in rVV10, for the relaxed crystal, in its magnetic order and averaged over that order's domains."], "in_general": "The harmonic frequencies at the zone centre of the primitive cell are calculated in the ground state's own method and magnetic order, for a metal or an insulator. They leave out the longitudinal shift, anharmonicity and the rest of the zone, so they can't show that a crystal is stable. Against 15 or more crystals' measurements, r²SCAN's and HSE06's highest frequency was typically 2 or 3% off, more if soft. Our DFT code gives the force constants, or VASP the forces on displaced atoms, from which our own scripts take them. The scripts impose the crystal's symmetry and the acoustic sum rule, and find the modes."}, "notes": ["VASP calculated the vibrations at Γ from displacements in rVV10, for the relaxed crystal, in its magnetic order and averaged over that order's domains."], "values": {"lowest_optical_vibration_at_Γ_in_cm⁻¹": 117, "highest_vibration_at_Γ_without_the_longitudinal_shift_in_cm⁻¹": 637}, "structure": {"origin_choice": 2, "cell": {"a": 5.761, "c": 9.403}, "sites": [["Zn", "4a", 0, 0.75, 0.125], ["Mn", "8d", 0, 0, 0.5], ["O", "16h", 0, 0.0249, 0.2547]], "relaxed_in": "rVV10", "starting_structure": "a measured one from the Crystallography Open Database"}, "notes_on_the_results": {"notes": ["Optical vibrations at Γ in cm⁻¹, each with the element that has the largest share of its kinetic energy: 117 (×2, 72% Mn), 144 (×2, 65% Mn), 154 (81% Zn), 155 (52% Zn), 159 (×2, 88% Zn), 183 (97% Mn), 210 (84% Mn), 223 (×2, 49% O), 251 (71% O), 253 (91% Mn), 266 (×2, 92% O), 281 (100% O), 322 (83% O), 334 (×2, 63% O), 343 (55% Mn), 346 (65% Mn), 371 (100% O), 388 (100% O), 411 (66% O), 445 (84% O), 464 (×2, 97% O), 473 (×2, 67% O), 496 (91% O), 550 (×2, 100% O), 573 (80% O), 575 (×2, 72% O), 596 (98% O), 630 (86% O), 637 (100% O). In a polar crystal these are the transverse frequencies.", "Each element's frequency in cm⁻¹, if one of its atoms moved in every primitive cell, all in step, with the other atoms held, as a root mean square over sites and directions: Zn 190, Mn 287 and O 437. The root mean square of all the frequencies at Γ, with the three acoustic ones as zero, is 371 cm⁻¹."]}, "run_times": {"this_calculation": ["VASP, rVV10 forces in one displaced cell for Γ phonons, 11 runs (14 atoms, 144 k-points, spin-polarised): 4.3 to 10 min each on 16 vCPUs, summing to 73 min."]}}